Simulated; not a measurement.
{"what": "Modifying a surface, as before an etch: O replaced by S, on a rearranged form of bare anatase TiO₂(001)", "coverage": "14 exchanges in the cell, which is 10.9 per nm², or 14/9 for each (1×1) cell of the unreconstructed face", "series": "The coverage changes, through 1, 2, 4, 7, 9 and 14 in the cell.", "method": "Plane-wave PAW DFT in our DFT code, with a smooth cutoff centred on 570 eV, a Γ-centred 2×2 mesh, a dipole correction, and Gaussian smearing of 0.02 eV, extrapolated to zero. Slabs and gases were relaxed in r²SCAN+rVV10. RPBE, rev-vdW-DF2 and HSE06 are single points on the r²SCAN+rVV10 structures and lattice, and of those only rev-vdW-DF2 has dispersion. The cell keeps the untreated lattice, so a modified layer can be strained. Energies have no zero-point, thermal or spin–orbit terms, and none is a barrier. Each slab's energy had a search for lower electronic states, spin-polarised ones included (a lighter one in HSE06). Each gas is the lowest of a few shapes, in each functional's own lowest spin, which needn't be the measured ground state.", "starting_surface": "Ti₃₆O₇₂, over 128.3 Å². The slab was cut from the bulk crystal, with 4 trilayers, of which the lowest 2 are held. Its back is bare and relaxed. This slab is the plain cut, which leaves out any reconstruction of the real clean face. An adsorbate can open its strained Ti–O–Ti bridges. All that, and any count in its name, describes the surface as it was first made. A further search with nothing added, on learned potentials and then in DFT, found a rearranged form, which is the start here. Its energy against the first, in eV a cell, is -0.79 in r²SCAN+rVV10, -2.06 in RPBE and -0.95 in rev-vdW-DF2. Back bonds broken: 8 Ti–O. New ones: 3 Ti–O. Atoms other than H, N, O, S and halogens that lie over 1.2 Å from the first places that they best match: 2 Ti (up to 2.6 Å). Its top, from which heights count, lies 1.7 Å above the first form's. A real surface needn't have this form.", "search": "Basin hopping with short anneals, on the learned potentials PET-MAD-XS and PET-MAD-S (1.6), which have no spin, tried 13,368 structures, with the added atoms on the surface, in its bonds and beneath it. From the lowest, 400 more were tried on another learned potential. The lowest from a search that began on the surface as it was first made was a start and a candidate too. The lowest structures at a neighbouring coverage (after a further search) were also tried here, first on a learned potential. The surface's own atoms could move, but none was added or lost beyond the exchange, which fixes only the net composition. A structure didn't count if a molecule had come off, if two like added atoms had bonded, if one lay among the held atoms, or if it stood over 6 Å above the starting top. DFT calculated 20 of them and relaxed 13, with PET-MAD-S choosing the optimiser's steps. The lowest in this cell needn't be the real surface's form, nor one that it can reach.", "known_errors": "This surface's values haven't been checked against measurements. On elemental metals, r²SCAN+rVV10 overbound 14 measured adatoms by a mean 12% of their bonds (0.41 eV), and RPBE erred by 5%. Against nine measured enthalpies of reactions among main-group gases, the bare electronic energies were off by a mean 2% (0.16 eV) in r²SCAN+rVV10, 8% in RPBE, 5% in rev-vdW-DF2 and 2% in HSE06. Against four of tungsten's fluorides, which also lack spin–orbit coupling, r²SCAN+rVV10 overbound by a mean 7% (0.9 eV). Removal energies haven't been checked against measurements, and aren't etch rates. They can jump by several eV between coverages, with how well the hole heals. Of about 1,600 whose remaining atoms another calculation also reached, a fifth were over 10% lower with the rest in its lowest known form. RPBE's removal energies can be far below the others'. In one test each on Si, TiN and HfO₂, relaxing the slabs in RPBE at its own volume raised them by 1, 5 and 19% (up to 0.65 eV), which closed under a fifth of that difference. A second search, twice as hard and from another seed, ended over 0.05 eV a cell above or below the first in 3 of 78 plain overlayers, and in 33 of 76 rebuilt layers. Those 33 differed by a median 3% of the mean reaction energy (0.04 eV), and four by over 10%. On the same structures and one k-point, VASP differed from our DFT code by a mean 0.7% in both 173 reaction energies (0.01 eV) and 100 removal energies (0.03 eV). Lower structures can still have been missed. A rebuilt layer's shift of levels depends on the structure that its search ended in, which all the methods share. In 76 such layers a second search moved it by a mean 22% (0.24 eV) in r²SCAN+rVV10, and by up to 2 eV, with a change of sign. It moved 78 plain overlayers' shifts by a mean 4%, and seven of those by 0.05 to 0.5 eV.", "lowest_structure_in_r²SCAN+rVV10": "Back bonds broken in the cell, besides those of the atoms that were exchanged: 1. Added atoms that lie beneath a neighbour: 2. New bonds among the surface's own atoms: 2 Ti–O.", "reaction_energies_eV (negative is downhill)": [{"reaction": "O(surface) + H₂S(g) → S(surface) + H₂O(g)", "mean_from_the_starting_surface": {"r²SCAN+rVV10": 0.43, "RPBE": 0.55, "rev-vdW-DF2": 0.41, "HSE06": 0.49}, "methods_on_its_sign": "they agree", "mean_from_9_to_14_in_the_cell": {"r²SCAN+rVV10": 1.27, "RPBE": 1.04, "rev-vdW-DF2": 1.12, "HSE06": 1.18}}, {"reaction": "O(surface) + 1/2 S₂(g) → S(surface) + 1/2 O₂(g)", "mean_from_the_starting_surface": {"r²SCAN+rVV10": 2.1, "RPBE": 2.15, "rev-vdW-DF2": 2.07, "HSE06": 2.16}, "methods_on_its_sign": "they agree"}], "the_modified_layer": {"about": "All in r²SCAN+rVV10, as means over each group. For the surface's own atoms, two numbers are the values before and after the modification. Bonds are judged by distance. A back bond joins two of the starting surface's atoms, other than H and terminal groups, and counts as broken once it's 25% longer or another atom has gone into it. ICOHP (more negative for a stronger covalent bond, and not a bond energy) and the bond order ICOBI come from our DFT code's own, still provisional projection, and compare only between bonds of the same elements. Bader's charges are left out where their basins are in doubt. Löwdin's depend on the projection, and show only trends.", "added_atoms": [{"atoms": "12 S, bonded to 2 Ti", "height_over_those_Å": 1.16, "Bader_charge_e": -0.85, "Löwdin_charge_e": -0.37, "S–Ti": {"length_Å": 2.284, "range_Å": [2.19, 2.45], "ICOHP_eV": -4.44, "ICOBI": 1.03}}, {"atoms": "1 S, bonded to 3 Ti, with at least one of those over 0.6 Å above it", "height_over_those_Å": -0.3, "Bader_charge_e": -0.99, "Löwdin_charge_e": -0.43, "S–Ti": {"length_Å": 2.36, "range_Å": [2.27, 2.43], "ICOHP_eV": -3.52, "ICOBI": 0.69}}, {"atoms": "1 S, bonded to 4 Ti, with at least one of those over 0.6 Å above it", "height_over_those_Å": -0.18, "Bader_charge_e": -1.05, "Löwdin_charge_e": -0.45, "S–Ti": {"length_Å": 2.441, "range_Å": [2.28, 2.52], "ICOHP_eV": -2.81, "ICOBI": 0.52}}], "lowest_and_highest_added_atom_over_the_starting_top_Å": [-2.51, 0.98], "mean_distance_to_the_nearest_like_added_atom_Å": {"S": 3.3}, "the_surface's_atoms": [{"atoms": "4 Ti, bonded to 1 S of the added atoms", "rise_Å": 0.0, "Bader_charge_e": [2.34, 2.23], "change_of_Löwdin_charge_e": -0.12, "back_bonds_an_atom": {"before": 5.5, "kept": 4.2, "lost_in_the_exchange": 1.2, "new": {"O": 0.2}}, "kept_back_bonds": {"to": "O", "length_Å": [1.926, 1.93], "ICOHP_eV": [-4.48, -4.47], "ICOBI": [0.648, 0.648]}}, {"atoms": "4 Ti, bonded to 2 S of the added atoms", "rise_Å": 0.06, "Bader_charge_e": [2.31, 2.06], "change_of_Löwdin_charge_e": -0.3, "back_bonds_an_atom": {"before": 5.0, "kept": 3.0, "lost_in_the_exchange": 2.0}, "kept_back_bonds": {"to": "O", "length_Å": [1.946, 1.959], "ICOHP_eV": [-4.08, -4.04], "ICOBI": [0.605, 0.587]}}, {"atoms": "2 Ti, bonded to 3 S of the added atoms", "rise_Å": 0.55, "Bader_charge_e": [2.32, 1.97], "change_of_Löwdin_charge_e": -0.39, "back_bonds_an_atom": {"before": 5.0, "kept": 1.5, "broken": 0.5, "lost_in_the_exchange": 3.0}, "kept_back_bonds": {"to": "O", "length_Å": [1.922, 1.891], "ICOHP_eV": [-4.42, -4.84], "ICOBI": [0.666, 0.731]}}, {"atoms": "2 Ti, bonded to 4 S of the added atoms", "rise_Å": 0.1, "Bader_charge_e": [2.25, 1.88], "change_of_Löwdin_charge_e": -0.49, "back_bonds_an_atom": {"before": 4.0, "kept": 0.5, "lost_in_the_exchange": 3.5, "new": {"O": 0.5}}, "kept_back_bonds": {"to": "O", "length_Å": [1.759, 1.982], "ICOHP_eV": [-6.76, -3.66], "ICOBI": [1.127, 0.549]}}, {"atoms": "1 Ti, bonded to 5 S of the added atoms", "rise_Å": 0.77, "Bader_charge_e": [2.26, 1.83], "change_of_Löwdin_charge_e": -0.55, "back_bonds_an_atom": {"before": 4.0, "kept": 0.0, "lost_in_the_exchange": 4.0}}], "broken_back_bonds_in_the_cell": 1}, "levels_eV": {"about": "The edges are the highest filled and lowest empty levels on the mesh, from the vacuum over the top face. The whole slab's are often states of its untreated back, so the upper half's take only levels with a third or more of their weight above about the starting slab's middle, and can jump by 1 eV or more as a level crosses that share. They are a thin slab's, which may be surface states, and aren't the bulk's ionisation energy or electron affinity.", "edges": {"r²SCAN+rVV10": {"before": {"whole_slab": [-7.1, -4.71], "upper_half": [-7.31, -4.43]}, "after": {"whole_slab": [-6.82, -5.7], "upper_half": [-6.82, -5.38]}}, "HSE06": {"before": {"whole_slab": [-7.83, -4.29], "upper_half": [-8.03, -4.0]}, "after": {"whole_slab": [-7.17, -5.34], "upper_half": [-7.17, -5.0]}}}, "rise_of_the_vacuum_level_over_the_held_atoms'_potential": {"r²SCAN+rVV10": 1.01, "RPBE": 0.98, "rev-vdW-DF2": 0.84, "HSE06": 1.07}}, "other_structures": {"others_that_r²SCAN+rVV10_relaxed_to_within_0.01_to_0.2_eV_a_cell": 6, "some_with_other_sites_or_bonds (which needn't be the next lowest)": [{"r²SCAN+rVV10_energy_above_this_one_eV_a_cell": 1.52, "added_atoms": "11 S bonded to 2 Ti; 3 S bonded to 3 Ti. Broken bonds of the surface's own: 0. New ones: 3."}]}, "structure": {"about": "Relaxed in r²SCAN+rVV10, in Cartesian Å, and without its 54 deepest atoms.", "cell": [[11.325, 0.0, 0.0], [0.0, 11.325, 0.0], [0.0, 0.0, 28.0]], "added": ["S 9.45 5.21 12.83", "S 0.19 7.91 12.29", "S 7.43 7.84 11.69", "S 7.25 3.12 11.47", "S 0.34 3.25 11.36", "S 11.22 11.29 11.23", "S 3.85 7.52 11.09", "S 7.74 11.14 11.00", "S 3.76 11.20 10.99", "S 3.83 3.62 10.97", "S 1.51 5.75 9.61", "S 9.32 5.49 9.60", "S 9.80 8.61 9.58", "S 6.20 5.69 9.34"], "others": ["Ti 9.51 6.99 11.44", "Ti 9.43 3.76 11.07", "Ti 0.45 9.25 10.52", "Ti 7.42 9.25 9.85", "Ti 3.80 5.61 9.80", "Ti 0.04 1.73 9.78", "Ti 7.52 1.70 9.77", "Ti 3.77 9.33 9.70", "Ti 3.78 1.77 9.66", "O 9.44 2.21 9.55", "O 5.65 9.27 9.32", "O 1.84 9.26 9.29", "O 5.68 1.68 9.25", "O 1.88 1.69 9.24", "O 7.62 9.43 7.90", "O 3.73 5.57 7.82", "O 7.61 1.83 7.78", "O 3.81 9.44 7.77", "O 11.25 1.84 7.76", "O 3.79 1.88 7.71", "O 11.30 9.43 7.36", "Ti 1.84 5.64 7.34", "Ti 5.68 9.39 7.31", "Ti 5.70 1.85 7.29", "Ti 1.86 1.85 7.29", "Ti 5.45 5.62 7.28", "Ti 1.78 9.39 7.26", "O 11.30 5.73 7.26", "Ti 9.43 1.88 7.24", "Ti 9.47 9.39 7.20", "Ti 9.63 5.65 7.19", "O 1.87 3.72 6.88", "O 9.38 11.30 6.87", "O 5.72 11.28 6.87", "O 9.31 3.76 6.87", "O 5.74 3.73 6.86", "O 1.91 11.30 6.86", "O 2.00 7.52 6.86", "O 5.70 7.52 6.86", "O 9.19 7.48 6.83"]}, "run_times": ["r²SCAN+rVV10 relaxation of the starting surface in our DFT code, with other functionals' single points, 2 runs (108 atoms): 575 to 1,186 s each on 16 vCPUs (AMD EPYC, AMD EPYC 9755).", "r²SCAN+rVV10 relaxations of a gas in our DFT code, with other functionals' single points, 4 runs (2 to 3 atoms): 143 to 800 s each on 8 vCPUs (AMD EPYC).", "relaxations with the treatment undone, on the learned potential PET-MAD-S (1.6): 280 s on 16 vCPUs (AMD EPYC 9755).", "HSE06 single points in our DFT code, from r²SCAN+rVV10's states, 2 runs (108 atoms): 47 to 50 s each on one H100.", "basin hopping on the learned potentials PET-MAD-XS and PET-MAD-S (1.6), 3 runs (108 atoms): 2,564 to 5,659 s each on 16 vCPUs (AMD EPYC, Intel Xeon).", "random changes to structures, with no calculation, 2 runs: 7 to 9 s each on 4 vCPUs (AMD EPYC).", "relaxations with a learned potential, and not DFT, 3 runs (108 atoms): 2 to 23 s each on one shared H100.", "r²SCAN+rVV10 relaxations of a coverage's candidates in our DFT code, with other functionals' single points (108 atoms): 5,501 s on 16 vCPUs (AMD EPYC 9755)."]}